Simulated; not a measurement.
{"case": "Al in place of Ga at the interface of InAs on GaSb(001)", "method": "The results below are calculated by density functional theory, and not measured. Each follows the name of its functional. The learned potential PET-MAD relaxed 54 starting structures. From its lowest, r²SCAN in our DFT code (PAW, 500 eV, Gaussian smearing of 0.1 eV) relaxed 4 to 0.02 eV/Å on a shifted 3×3 k-mesh, and gave the listed sites' values on 5×5. The cell keeps the clean superlattice's size. HSE06, also in our DFT code, ran on the whole cell at r²SCAN's structures. Its value is its difference from r²SCAN on 2×2, added to r²SCAN's. Taking that on 2×2 with another shift instead moves the energies and shifts that are given by up to 0.01 eV. Band edges are the bulk crystal's in the same functional, placed in the cell by the potential at its atoms. For the lower density, only each region's lowest site, and any undistorted rival of a distorted one, were relaxed again by r²SCAN in a wider cell, with spin where they had it and values on 3×3. The meshes leave a change of under about 0.03 eV between the densities unresolved. A site has spin only where a moment is given. Nothing has spin–orbit coupling.", "check_against_measurements": "Eight partition energies, of B, P and As between Si or Ge and SiGe and of Be and Zn at junctions on GaAs and InP, were compared with values worked out from measured concentrations, after scaling to the measured alloy where that differed. r²SCAN had the preferred side right in all eight and missed them by 0.05 eV (root mean square), and HSE06 by 0.07 eV, against 0.12 eV for guessing no preference. Arsenic was tested only against Ge, and the values on Si are means over two ordered alloys, of which that with 25% Ge gave P no preference. No measurement tested the segregation energies to the interface itself, the shifts, the offsets, any interstitial, any other dopant or host, or any other sort of junction.", "numerical_checks": "In 13 cases at such junctions, r²SCAN single points in VASP came within 0.02 eV of our DFT code's for one segregation energy each and any shift, and a finer k-mesh moved those by up to 0.02 eV. A longer search found no lower site for that energy. In eight more, with Li, Na, Cu, Br, Tl, Pb, Sc and Cd, r²SCAN in VASP came within 0.03 eV.", "limits": "This is one ordered interface at 0 K, with one dopant atom in each cell. It has no steps, dislocations, vacancies, clusters or second phases, which can dominate a real sample, and nothing tests whether so much of the dopant would dissolve.", "interface": "Calculated figures here are r²SCAN's, unless another method is named. The cell is a coherent (001) superlattice of 32 Å of GaSb and 29 Å of InAs, in the zinc-blende structure, at r²SCAN's lattice constant of GaSb (a = 6.132 Å). The InAs is stretched by 0.4% in the plane. Both interfaces have In–Sb bonds. In r²SCAN the clean cell has no gap on a k-mesh through Γ, so a small shift of the bands can move charge between the layers. The atoms and the period were relaxed in r²SCAN from the ideal lattice's sites. No intermixed or stepped interface was tried, and there are no dislocations.", "definitions": "The segregation energy is that of the cell with Al on the lowest site found at the interface, less that with it on the lowest found in one side's interior, both in place of Ga. It is negative where the dopant prefers the interface, which reaches from about 5.7 Å under the boundary to 3.2 Å over it. The boundary is the height at which GaSb, below, meets InAs. The energies in sites count from that lowest site at the interface. Every cell is neutral and has one dopant, so in an interior too the dopants form a sheet. Its carriers can pass to the other side, 1 to 2 nm away, so that reference isn't a bulk crystal's at a set Fermi level. The shift is the rise that the dopant gives to the bands of InAs against those of GaSb, from the electrostatic potential at each side's deep atoms, followed along its slope to the boundary. Only one of the cell's two interfaces is doped. An offset is the edge of InAs less that of GaSb. It wasn't tried in place of Sb, In or As or as an interstitial, where it may lie lower.", "dopant_density_in_1e14_per_cm2": 1.33, "segregation_energy_eV": {"from the interior of GaSb": {"r2SCAN": -0.02, "HSE06": -0.02}}, "band_offset_shift_eV": {"r2SCAN": -0.01, "HSE06": -0.01}, "lowest_site_at_the_interface": {"relaxed_in": "r2SCAN", "place": "the second atomic layer of GaSb", "sort": "in place of Ga", "height_over_the_boundary_A": -2.4, "neighbours": "4 Sb at 2.66 to 2.67 Å", "replaces_atom": 77}, "band_offsets_eV": {"r2SCAN": {"clean": {"valence": -0.4, "conduction": -0.78}, "doped": {"valence": -0.41, "conduction": -0.79}}, "HSE06": {"clean": {"valence": -0.42, "conduction": -0.88}, "doped": {"valence": -0.43, "conduction": -0.89}}}, "at_a_lower_density_in_r2SCAN": {"dopant_density_in_1e14_per_cm2": 0.66, "segregation_energy_eV": {"from the interior of GaSb": -0.02}, "band_offset_shift_eV": 0.0, "neighbours_at_the_interface": "4 Sb at 2.66 to 2.67 Å"}, "sites": [{"relaxed_in": "r2SCAN", "place": "the interior of GaSb", "sort": "in place of Ga", "height_over_the_boundary_A": -17.7, "neighbours": "4 Sb at 2.67 Å", "replaces_atom": 37, "counts_as_the_interface": false, "energy_eV": {"r2SCAN": 0.02, "HSE06": 0.02}}, {"relaxed_in": "r2SCAN", "place": "the eighth atomic layer of GaSb", "sort": "in place of Ga", "height_over_the_boundary_A": -11.6, "neighbours": "4 Sb at 2.67 Å", "replaces_atom": 53, "counts_as_the_interface": false, "energy_eV": {"r2SCAN": 0.02}}, {"relaxed_in": "r2SCAN", "place": "the fourth atomic layer of GaSb", "sort": "in place of Ga", "height_over_the_boundary_A": -5.5, "neighbours": "4 Sb at 2.67 Å", "replaces_atom": 69, "counts_as_the_interface": true, "energy_eV": {"r2SCAN": 0.02, "HSE06": 0.02}, "band_offset_shift_eV": {"r2SCAN": 0.0, "HSE06": 0.0}}, {"relaxed_in": "r2SCAN", "place": "the second atomic layer of GaSb", "sort": "in place of Ga", "height_over_the_boundary_A": -2.4, "neighbours": "4 Sb at 2.66 to 2.67 Å", "replaces_atom": 77, "counts_as_the_interface": true, "energy_eV": {"r2SCAN": 0.0, "HSE06": 0.0}, "band_offset_shift_eV": {"r2SCAN": -0.01, "HSE06": -0.01}}], "change_in_an_electrons_potential_energy": {"about": "In r²SCAN, with the dopant on that lowest site: the median over the other atoms in slices of 4 Å, against the deep atoms of GaSb.", "height_over_the_boundary_A": [-30, -26, -22, -18, -14, -10, -6, -2, 2, 6, 10, 14, 18, 22, 26, 28], "eV": [0.0, 0.0, 0.0, 0.0, 0.0, 0.0, 0.0, 0.0, -0.01, -0.01, -0.01, -0.01, -0.01, 0.0, 0.0, 0.0]}, "structures": {"about": "Cartesian positions in Å, both relaxed in r²SCAN. The doped one has the lowest site at the interface, and began from PET-MAD's relaxed structure. Atoms count from 1.", "cell": [[8.672, 0.0, 0.0], [0.0, 8.672, 0.0], [0.0, 0.0, 61.5355]], "boundary_z": 32.34, "clean": ["Sb -0.001 2.169 0.822", "Sb -0.002 6.504 0.822", "Sb 4.335 2.169 0.822", "Sb 4.335 6.505 0.823", "Ga -0.002 0.000 2.342", "Ga -0.001 4.337 2.342", "Ga 4.335 0.001 2.343", "Ga 4.334 4.337 2.342", "Sb 2.166 0.001 3.878", "Sb 2.167 4.337 3.879", "Sb 6.503 0.001 3.879", "Sb 6.503 4.337 3.878", "Ga 2.166 2.169 5.411", "Ga 2.167 6.505 5.411", "Ga 6.503 2.169 5.411", "Ga 6.502 6.505 5.411", "Sb -0.001 2.169 6.945", "Sb -0.001 6.505 6.944", "Sb 4.335 2.169 6.944", "Sb 4.335 6.505 6.945", "Ga -0.001 0.001 8.478", "Ga -0.001 4.337 8.478", "Ga 4.335 0.001 8.478", "Ga 4.335 4.337 8.478", "Sb 2.167 0.001 10.011", "Sb 2.167 4.337 10.012", "Sb 6.503 0.001 10.012", "Sb 6.503 4.337 10.011", "Ga 2.167 2.169 11.545", "Ga 2.167 6.505 11.545", "Ga 6.503 2.169 11.545", "Ga 6.503 6.505 11.545", "Sb -0.001 2.169 13.078", "Sb -0.001 6.505 13.078", "Sb 4.335 2.169 13.078", "Sb 4.335 6.505 13.078", "Ga -0.001 0.001 14.612", "Ga -0.001 4.337 14.612", "Ga 4.335 0.001 14.612", "Ga 4.335 4.337 14.612", "Sb 2.167 0.001 16.145", "Sb 2.167 4.337 16.145", "Sb 6.503 0.001 16.145", "Sb 6.503 4.336 16.145", "Ga 2.167 2.169 17.678", "Ga 2.167 6.505 17.678", "Ga 6.503 2.168 17.679", "Ga 6.503 6.504 17.678", "Sb 0.000 2.168 19.212", "Sb -0.001 6.504 19.212", "Sb 4.335 2.168 19.212", "Sb 4.335 6.504 19.212", "Ga 0.000 0.000 20.745", "Ga 0.000 4.336 20.745", "Ga 4.336 0.000 20.745", "Ga 4.336 4.336 20.745", "Sb 2.168 0.000 22.279", "Sb 2.168 4.336 22.279", "Sb 6.504 0.000 22.279", "Sb 6.504 4.336 22.279", "Ga 2.168 2.168 23.812", "Ga 2.168 6.504 23.812", "Ga 6.504 2.168 23.812", "Ga 6.504 6.504 23.812", "Sb 0.000 2.168 25.345", "Sb 0.000 6.504 25.345", "Sb 4.336 2.168 25.345", "Sb 4.336 6.504 25.345", "Ga 0.000 0.000 26.879", "Ga 0.000 4.336 26.879", "Ga 4.336 0.000 26.879", "Ga 4.336 4.336 26.879", "Sb 2.168 0.000 28.411", "Sb 2.168 4.336 28.412", "Sb 6.504 0.000 28.412", "Sb 6.504 4.336 28.412", "Ga 2.168 2.168 29.947", "Ga 2.168 6.504 29.948", "Ga 6.504 2.168 29.948", "Ga 6.504 6.504 29.948", "Sb 0.000 2.168 31.468", "Sb 0.000 6.504 31.467", "Sb 4.336 2.168 31.467", "Sb 4.336 6.504 31.468", "In 0.000 0.000 33.227", "In 0.000 4.336 33.226", "In 4.336 0.000 33.226", "In 4.335 4.336 33.227", "As 2.168 0.000 34.748", "As 2.167 4.336 34.749", "As 6.504 0.000 34.748", "As 6.504 4.336 34.748", "In 2.168 2.168 36.273", "In 2.168 6.504 36.273", "In 6.504 2.168 36.272", "In 6.503 6.504 36.273", "As -0.001 2.168 37.792", "As 0.000 6.504 37.792", "As 4.336 2.167 37.792", "As 4.336 6.504 37.792", "In 0.000 0.000 39.313", "In -0.001 4.336 39.313", "In 4.336 0.000 39.313", "In 4.336 4.335 39.313", "As 2.168 0.000 40.833", "As 2.168 4.335 40.833", "As 6.504 0.000 40.833", "As 6.503 4.336 40.833", "In 2.168 2.168 42.353", "In 2.168 6.503 42.353", "In 6.504 2.168 42.353", "In 6.504 6.504 42.353", "As 0.000 2.167 43.873", "As 0.000 6.503 43.873", "As 4.336 2.168 43.873", "As 4.336 6.504 43.873", "In 0.000 -0.001 45.393", "In 0.000 4.335 45.392", "In 4.336 0.000 45.393", "In 4.336 4.336 45.393", "As 2.168 0.000 46.912", "As 2.168 4.336 46.913", "As 6.504 0.000 46.913", "As 6.504 4.335 46.912", "In 2.168 2.168 48.432", "In 2.168 6.504 48.433", "In 6.504 2.168 48.433", "In 6.504 6.503 48.432", "As 0.000 2.167 49.952", "As -0.001 6.504 49.952", "As 4.336 2.168 49.952", "As 4.336 6.504 49.953", "In 0.000 -0.001 51.473", "In 0.000 4.336 51.472", "In 4.336 0.000 51.472", "In 4.335 4.336 51.473", "As 2.168 0.000 52.992", "As 2.167 4.336 52.993", "As 6.503 0.000 52.992", "As 6.504 4.336 52.992", "In 2.167 2.167 54.512", "In 2.168 6.504 54.512", "In 6.504 2.168 54.512", "In 6.503 6.504 54.512", "As -0.001 2.168 56.033", "As -0.001 6.504 56.033", "As 4.335 2.168 56.033", "As 4.335 6.504 56.033", "In -0.001 -0.001 57.552", "In -0.001 4.336 57.552", "In 4.335 0.000 57.552", "In 4.334 4.336 57.552", "As 2.167 0.000 59.077", "As 2.167 4.336 59.078", "As 6.503 0.000 59.077", "As 6.503 4.336 59.076", "In 2.167 2.168 60.599", "In 2.167 6.504 60.599", "In 6.503 2.168 60.599", "In 6.502 6.503 60.598"], "doped": ["Sb -0.001 2.180 0.852", "Sb -0.001 6.516 0.852", "Sb 4.335 2.180 0.852", "Sb 4.335 6.516 0.852", "Ga -0.001 0.012 2.372", "Ga -0.001 4.348 2.372", "Ga 4.335 0.012 2.372", "Ga 4.335 4.348 2.372", "Sb 2.167 0.012 3.908", "Sb 2.167 4.348 3.908", "Sb 6.503 0.012 3.908", "Sb 6.503 4.348 3.908", "Ga 2.167 2.180 5.440", "Ga 2.167 6.516 5.440", "Ga 6.503 2.180 5.440", "Ga 6.503 6.516 5.441", "Sb -0.001 2.180 6.974", "Sb -0.001 6.516 6.974", "Sb 4.335 2.180 6.974", "Sb 4.335 6.516 6.974", "Ga -0.001 0.012 8.507", "Ga -0.001 4.348 8.507", "Ga 4.335 0.012 8.507", "Ga 4.335 4.348 8.507", "Sb 2.167 0.012 10.040", "Sb 2.167 4.348 10.040", "Sb 6.503 0.012 10.040", "Sb 6.503 4.348 10.040", "Ga 2.166 2.180 11.574", "Ga 2.167 6.516 11.574", "Ga 6.502 2.180 11.574", "Ga 6.503 6.516 11.573", "Sb -0.002 2.180 13.107", "Sb -0.002 6.516 13.107", "Sb 4.334 2.180 13.107", "Sb 4.335 6.516 13.107", "Ga -0.002 0.012 14.640", "Ga -0.002 4.348 14.640", "Ga 4.334 0.012 14.640", "Ga 4.334 4.348 14.640", "Sb 2.166 0.012 16.173", "Sb 2.166 4.348 16.173", "Sb 6.502 0.012 16.173", "Sb 6.502 4.348 16.174", "Ga 2.166 2.180 17.705", "Ga 2.166 6.516 17.707", "Ga 6.502 2.180 17.707", "Ga 6.502 6.516 17.707", "Sb -0.001 2.180 19.239", "Sb -0.002 6.516 19.240", "Sb 4.334 2.180 19.239", "Sb 4.334 6.516 19.240", "Ga -0.001 0.013 20.772", "Ga -0.001 4.348 20.773", "Ga 4.333 0.012 20.772", "Ga 4.333 4.348 20.773", "Sb 2.166 0.012 22.307", "Sb 2.166 4.348 22.307", "Sb 6.502 0.014 22.304", "Sb 6.502 4.347 22.305", "Ga 2.166 2.180 23.840", "Ga 2.166 6.516 23.840", "Ga 6.502 2.180 23.840", "Ga 6.502 6.516 23.834", "Sb -0.003 2.181 25.374", "Sb -0.006 6.517 25.369", "Sb 4.334 2.181 25.374", "Sb 4.337 6.517 25.369", "Ga -0.004 0.010 26.904", "Ga -0.003 4.352 26.905", "Ga 4.334 0.010 26.905", "Ga 4.335 4.352 26.904", "Sb 2.165 0.006 28.435", "Sb 2.166 4.353 28.435", "Sb 6.501 0.012 28.441", "Sb 6.501 4.347 28.441", "Al 2.164 2.179 29.985", "Ga 2.161 6.516 29.973", "Ga 6.499 2.180 29.981", "Ga 6.497 6.516 29.977", "Sb -0.012 2.181 31.506", "Sb -0.006 6.516 31.497", "Sb 4.340 2.182 31.509", "Sb 4.329 6.518 31.497", "In -0.008 0.010 33.259", "In -0.006 4.352 33.262", "In 4.334 0.010 33.262", "In 4.335 4.354 33.261", "As 2.163 0.011 34.780", "As 2.165 4.349 34.781", "As 6.500 0.010 34.785", "As 6.500 4.350 34.785", "In 2.161 2.180 36.304", "In 2.160 6.517 36.307", "In 6.497 2.180 36.307", "In 6.497 6.516 36.310", "As -0.005 2.181 37.825", "As -0.006 6.516 37.827", "As 4.329 2.180 37.825", "As 4.328 6.517 37.827", "In -0.005 0.013 39.346", "In -0.004 4.348 39.347", "In 4.331 0.013 39.347", "In 4.331 4.348 39.346", "As 2.163 0.012 40.866", "As 2.164 4.348 40.867", "As 6.500 0.013 40.866", "As 6.500 4.348 40.865", "In 2.165 2.180 42.387", "In 2.165 6.516 42.387", "In 6.501 2.181 42.386", "In 6.501 6.516 42.385", "As -0.003 2.180 43.906", "As -0.003 6.516 43.905", "As 4.334 2.180 43.906", "As 4.334 6.516 43.905", "In -0.002 0.012 45.425", "In -0.002 4.348 45.425", "In 4.334 0.012 45.425", "In 4.334 4.348 45.425", "As 2.166 0.012 46.945", "As 2.166 4.348 46.945", "As 6.502 0.012 46.945", "As 6.502 4.348 46.945", "In 2.167 2.180 48.464", "In 2.167 6.516 48.464", "In 6.503 2.180 48.465", "In 6.503 6.516 48.465", "As -0.001 2.180 49.984", "As -0.001 6.516 49.984", "As 4.335 2.180 49.984", "As 4.335 6.516 49.984", "In -0.001 0.012 51.504", "In -0.001 4.348 51.504", "In 4.335 0.012 51.504", "In 4.335 4.348 51.504", "As 2.167 0.012 53.024", "As 2.167 4.348 53.024", "As 6.503 0.012 53.024", "As 6.503 4.348 53.023", "In 2.167 2.180 54.543", "In 2.167 6.516 54.543", "In 6.503 2.180 54.543", "In 6.503 6.516 54.543", "As -0.001 2.180 56.064", "As -0.001 6.516 56.064", "As 4.335 2.180 56.064", "As 4.335 6.516 56.064", "In -0.001 0.012 57.583", "In -0.001 4.348 57.583", "In 4.335 0.012 57.583", "In 4.335 4.348 57.583", "As 2.167 0.012 59.107", "As 2.167 4.348 59.107", "As 6.503 0.012 59.107", "As 6.503 4.348 59.107", "In 2.167 2.180 60.629", "In 2.167 6.516 60.629", "In 6.503 2.180 60.629", "In 6.503 6.516 60.629"]}, "run_times": ["r²SCAN relaxation in our DFT code, 5 runs (160 atoms): 422 to 595 s each on 16 vCPUs (AMD EPYC).", "search of the dopant's sites with the learned potential PET-MAD (160 atoms): 150 s on 16 vCPUs (AMD EPYC).", "r²SCAN single point in our DFT code, 5 runs (160 atoms): 370 to 484 s each on 32 vCPUs (AMD EPYC).", "HSE06 single point in our DFT code, 8 runs (160 atoms): 175 to 508 s each on 60 vCPUs (Intel Xeon).", "r²SCAN single point in our DFT code, 8 runs (160 atoms): 92 to 187 s each on 16 vCPUs (AMD EPYC).", "r²SCAN relaxation in our DFT code, 3 runs (320 atoms): 240 to 591 s each on 60 vCPUs (Intel Xeon).", "r²SCAN single point in our DFT code, 3 runs (320 atoms): 348 to 651 s each on 60 vCPUs (AMD EPYC, Intel Xeon).", "r²SCAN band edges of a bulk crystal in our DFT code, 4 runs (2 atoms): 5 to 9 s each on 16 vCPUs (AMD EPYC).", "HSE06 band edges of a bulk crystal in our DFT code, 2 runs (2 atoms): 11 to 12 s each on 16 vCPUs (AMD EPYC)."]}